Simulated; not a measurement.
{"formula": "V2Fe3Ni3", "space_group": "Pmmm", "property": "magnetic ground state among collinear orders", "method": {"name": "r²SCAN", "program": "dft", "known_error": "On metals of V to Ni other than oxides and halides in our tests, it told rightly whether a magnet has a net moment or is an antiferromagnet in 82 of 96, made strong magnets' net moments 14% too large on average, and gave moments to 13 of 22 that have no magnetic order. Its competing phases and elements may have used any of our builds. Put on one zero, their energies agreed within 0.13 meV per atom in nine of ten, but about one magnetic run in fifty ended in another state."}, "notes": ["The moments are spins alone, and a site's is that within a sphere whose radius is about 0.4 of its atom's shortest bond.", "A label such as Fe1 counts that element's sites, in the structure's order.", "Moments that are too large can reverse the polarisation's sign, as they do in iron.", "r²SCAN puts the magnetic metals Cr, Fe and Co too low in energy beside many of their compounds, so one that has been made can seem unstable, most of all where that element is among its competing phases.", "In our tests r²SCAN made most magnetic metals' net moments too large, a few by over half. A weak moment can be several times too large, and even a large one may not be real."], "caution": "Some of these results are doubtful; see the notes after them.", "values": {"magnetic_order": "ferrimagnetic", "kind_of_order_is_decided_in_this_method": true, "net_moment_μB_per_formula_unit": 3.7, "magnetisation_T": 0.47, "site_moments_μB": {"V": -1.59, "Fe1": 2.36, "Fe2": 2.6, "Fe3": 2.34, "Ni1": 0.26, "Ni2": 0.12}, "spin_polarisation_at_fermi_level_percent": -90, "list_of_orders": [{"order": "the ground state's order (spins opposed in all of the Fe1–V pairs at 2.51 Å, all of the Fe3–V pairs at 2.53 Å, all of the Fe2–V pairs at 2.53 Å and none of the Fe1–Fe2 pairs at 3.56 Å)", "energy_meV_per_magnetic_atom": 0}, {"order": "spins opposed in all of the Fe1–V pairs at 2.51 Å, half of the Fe3–V pairs at 2.53 Å, all of the Fe2–V pairs at 2.53 Å and none of the Fe1–Fe2 pairs at 3.56 Å (1.0 μB on V)", "energy_meV_per_magnetic_atom": 132}, {"order": "spins opposed in all of the Fe1–V pairs at 2.51 Å, all of the Fe3–V pairs at 2.53 Å, none of the Fe2–V pairs at 2.53 Å and all of the Fe1–Fe2 pairs at 3.56 Å (0.9 μB on V)", "energy_meV_per_magnetic_atom": 166}]}, "structure": {"cell": {"a": 3.559, "b": 3.611, "c": 7.127}, "sites": [["V", "2q", 0, 0, 0.2478], ["Fe", "1b", 0.5, 0, 0], ["Fe", "1d", 0.5, 0, 0.5], ["Fe", "1e", 0, 0.5, 0], ["Ni", "1g", 0, 0.5, 0.5], ["Ni", "2t", 0.5, 0.5, 0.2564]], "relaxed_in": "r²SCAN", "starting_structure": "a calculated one from the Alexandria database"}, "ground_state": {"method": "r²SCAN", "program": "dft", "energy_above_hull_meV_per_atom": 46}, "notes_on_the_results": {"notes": ["By their coarse meshes of k-points, the list's energies can be several meV off.", "The polarisation is averaged over about 0.1 eV, and is negative since it favours the minority spin.", "Spins are opposed in all of the Fe1–V pairs at 2.51 Å and in all of the Fe3–V pairs at 2.53 Å.", "This is the lowest state found from 35 collinear starts. The list's distances and energies, per V or Fe atom, are from rougher runs with fewer k-points, on the structure relaxed from parallel spins. Some spins of a parallel start turned over by themselves, so there is no relaxed parallel state to compare with. The list leaves out further states, from +194 up."]}}